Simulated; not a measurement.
{"formula": "BaCu9Ge4", "space_group": "I4/mcm", "property": "surface energy and work function", "of": {"face": "(1 1 0)", "terminations": ["Ba, with CuGe at 0.84 Å beneath it as cut", "CuGe, with 2 Cu at 0.73 Å beneath it as cut"]}, "method": {"name": "r²SCAN on a slab", "program": "dft", "known_error": "In our r²SCAN tests, work functions were 0.2 eV too low on average and up to 0.7 (37 faces of 16 crystals), and five elements' mean surface energies within 21% of measurement; compounds' are untested."}, "notes": ["The surface stress is rough: in our test on one face of a metal, it went from 0.8 to 1.9 N/m with the mesh and the thickness.", "The cut breaks 22.8 Ba–Cu (3.43 to 3.48 Å), 17.1 Cu–Ge (2.50 to 2.60 Å), 11.4 Ba–Ge (3.42 Å) and 5.7 Cu–Cu (2.51 Å) bonds per nm², for the two new faces together.", "The slab's two sides differ, so its energy and stress are their means, and any pair of numbers is in the order of the terminations.", "The slab is bare and stoichiometric. A learned potential (PET-OMat) chose its cut and starting positions, from which r²SCAN relaxed it, with its middle held. A reconstruction may have been missed, and no other thickness was tried."], "structure": {"cell": {"a": 8.29, "c": 11.956}, "sites": [["Ba", "4a", 0, 0, 0.25], ["Cu", "4d", 0, 0.5, 0], ["Cu", "16k", 0.0616, 0.2049, 0], ["Cu", "16l", 0.1162, 0.6162, 0.3223], ["Ge", "16l", 0.1785, 0.6785, 0.1198]], "relaxed_in": "r²SCAN", "starting_structure": "a measured one from the Crystallography Open Database", "slab": {"atoms": 56, "thickness_A": 11.7, "surface_cell": {"a": 8.37, "b": 8.37, "gamma": 91.1}}}, "values": {"mean_surface_energy_J_per_m2": 1.22, "work_function_eV": [2.02, 4.64], "mean_tensile_surface_stress_averaged_over_directions_N_per_m": 1.0, "outer_atoms_move_out_from_slab_middle_A": [{"Ba": 0.05}, {"Cu": -0.2, "Ge": -0.03}]}, "ground_state": {"method": "r²SCAN", "program": "dft", "energy_above_hull_meV_per_atom": 0, "magnetic_order": "none"}, "notes_on_the_results": {"notes": ["Another cut of this face gives 1.19 J/m²."]}, "run_times": {"this_property": ["The learned potential PET-OMat, first guess at the structure, which DFT may not use (28 atoms): 8 s on 4 vCPUs (AMD EPYC).", "The learned potential PET-OMat, screening and relaxations of candidate slabs, 3 runs (at most 112 atoms): from 1.8 min (1 face) to 6.6 min (12 faces) on 16 vCPUs (AMD EPYC), summing to 11 min.", "r²SCAN relaxation in a fixed cell, 6 runs (cell with vacuum): from 51 s (56 atoms, 25 k-points, 4 steps) to 7.8 min (112 atoms, 15 k-points, 5 steps) on 16 vCPUs, summing to 15 min.", "r²SCAN single point, 10 runs: from 57 s (56 atoms, 49 k-points, cell with vacuum) to 9.3 min (112 atoms, 28 k-points, cell with vacuum) on 16 vCPUs, summing to 27 min.", "Together these used 14 vCPU-hours.", "These runs were for 6 cuts of its faces together."]}}